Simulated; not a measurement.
{"formula": "Zr6Pd7Ga16", "space_group": "Fm-3m", "property": "electron–phonon coupling and superconductivity", "method": {"name": "An attempt at harmonic phonons and their coupling to the electrons by linear response in r²SCAN, without spin–orbit coupling", "program": "dft", "known_error": "In our tests, several metals that have been made had an imaginary phonon in PBEsol, and of the 48 that didn't, three had one in r²SCAN."}, "structure": {"cell": {"a": 12.408}, "sites": [["Zr", "24e", 0.305, 0, 0], ["Pd", "4a", 0, 0, 0], ["Pd", "24d", 0, 0.25, 0.25], ["Ga", "32f", 0.1227, 0.1227, 0.1227], ["Ga", "32f", 0.3413, 0.3413, 0.3413]], "relaxed_in": "r²SCAN", "starting_structure": "a calculated one from the Materials Project"}, "values": {"electron_phonon_coupling_lambda": null, "superconducting_temperature_K": null}, "ground_state": {"method": "r²SCAN", "program": "dft", "energy_above_hull_meV_per_atom": 50, "magnetic_order": "none"}, "notes_on_the_results": {"notes": ["No value is given. In r²SCAN it has an imaginary harmonic phonon, of 1.7i meV at q = (1, 0, 0) in the reciprocal axes of the cell that is given, which is small enough to be an error of the meshes or the functional. In that phonon, Ga has 70% of the atoms' mean square displacement, Zr 19% and Pd 11%. Of the mean square motion between Ga and its nearest neighbours (Ga and Pd), 2% is along the bonds and the rest across them. No larger mesh was tried, by our limits on a calculation's memory and time."]}, "run_times": {"this_property": ["r²SCAN single point (29 atoms, 3×3×3 k-mesh): 15 s on 4 vCPUs (AMD EPYC).", "r²SCAN single point (29 atoms, 6×6×6 k-mesh): 14 s on 16 vCPUs (AMD EPYC).", "r²SCAN relaxation (29 atoms, 5×5×5 k-mesh, 2 steps): 12 s on 16 vCPUs (AMD EPYC).", "r²SCAN DFPT electron–phonon coupling with its ground state, Boltzmann resistivity and Eliashberg equations, completed despite an imaginary phonon (29 atoms, 108 k-points, 4-point q-mesh, 2,048-point fine k- and q-mesh): 1.8 h on 60 vCPUs (Intel Xeon).", "Together these used 108 vCPU-hours."]}}